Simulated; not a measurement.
{"property": "capture of carriers at a defect's level", "host": "diamond", "formula": "C", "space_group": "Fd-3m", "defect": "S on a site of C next to an interstitial H", "symbol": "S_C–H_i", "level": "(+1/0)", "series": ["Capture at the levels of S_C–H_i in diamond", "Capture at the (+1/0) level of S_C in diamond, alone and with a neighbouring defect", "Capture at the (+1/0) level of H_i in diamond, alone and with a neighbouring defect"], "method": "Every value is calculated by DFT, and not measured, in our plane-wave PAW DFT code. Each is under its method's name: the screened hybrid HSE06; DD-r²SCAN, which is r²SCAN with a share of 1/ε∞ = 0.173 of unscreened exact exchange; the middle-range hybrid HISS; or plain r²SCAN, whose gap is too narrow. The cell has 216 sites, on r²SCAN's lattice, with a shifted 2×2×2 k-mesh and smooth cutoffs centred on 480 eV (HSE06 and HISS) and 510 eV (DD-r²SCAN and r²SCAN). Each charge's start came from a search of many sites, shapes and spins in r²SCAN and HSE06, on an earlier build. HSE06 relaxed those starts. To find two states that a downhill path joins, one charge's structure is then given the other charge and relaxed. Each method relaxed both states at those spins, and followed each along the line through the minima, with closed shells kept unpolarised. Lower electronic states were searched for at both minima's structures, and not at the other points. The points take a looser SCF tolerance than the default, which moved a test's energy by under 0.2 meV. Where the carrier leaves its orbital on the defect, the difference of the two curves is extended as a straight line. Levels have Kumagai and Oba's correction (Phys. Rev. B 89, 195205), and count from that method's own band edges. Cross-sections follow Alkauskas, Yan and Van de Walle (Phys. Rev. B 90, 075202), on each method's anharmonic curves. All take HSE06's electron–phonon coupling with the bands within 26 meV of the edge, uncorrected for the cell's charge, and a point charge's Sommerfeld factor at HSE06's harmonic mean mass. That analysis is by our own code. There is no spin–orbit coupling, dispersion term, vibrational entropy or narrowing of the gap by vibrations.", "lab_check": {"result": "This kind missed most of the marks that were set before it was compared with measurements. Only its levels passed. The figures are HSE06's, mostly for Si, Ge and GaN, and no gate oxide or silicon nitride was checked.", "levels": "Passed in HSE06 and DD-r²SCAN, and missed in the other two. 55 of 57 were found, and missed by 0.13 eV on average (10% of the gap), and by up to 0.67. DD-r²SCAN's missed by 0.13, HISS's by 0.18 and r²SCAN's by 0.28. Differences within a host missed by 0.14 eV, which is 90% of their mean size, though those over 0.2 eV had the right sign in 93% of pairs. The only three in oxides (Ga₂O₃ and ZnO) were all about 0.4 eV too shallow (34 to 71% of their depth). HSE06's gaps of GaN and AlN are 8% too narrow, and the other hybrids' 5 to 16% too wide. Oxides' gaps may be further off.", "relaxation_energies": "Missed. 20 were too large by 0.17 eV on average (53% of the measured mean), as an offset and not a factor, and the other hybrids' were larger still. In GaN about 0.07 eV of that comes from how the measured ones are defined. Changes within a host were good to 28%, and those over 0.1 eV had the right sign in 96% of pairs. Ten phonon energies were 37% too low, largely as they leave out the ions beyond the cell.", "light": "Missed. All 16 energies were too low, by 0.45 eV on average (17%; DD-r²SCAN's missed by 12% and HISS's by 11%) and by up to 1.3 in ZnO, though changes over 0.2 eV within a host all had the right sign. Ten widths in GaN were within 11% on average, but their order was unreliable.", "cross_sections": "Missed badly. 30 of 44 got a value. The 16 that release under three times their relaxation energy were off by a median factor of 10, and by up to 10⁵. The other 14 were off by a median factor of about 6,000, and by up to 10¹⁰ or more, nearly all too low, as were all 7 at attractive centres.", "barriers": "Missed. The cross-sections' own had a value for only 11, which missed by 0.02 eV on average, or as much as their size. Of the 16 classical barriers on the curves, 8 were under 0.1 eV, and the rest were 0.12 to 2.3 eV. So a high barrier or a small cross-section here doesn't show that the real capture is slow."}, "known_error": "A random sample, of 69 levels of 25 defects, was repeated in HSE06 in a cell about twice as large, at one k-point. In gaps over 2 eV the levels moved by 0.3% of the gap on average, the relaxation energies by 1.5% of their mean and the barriers by 5% of theirs. In narrower gaps those were 1.3%, 7% and 27%, the last mostly in a few cases. Cross-sections typically moved under twofold, but at worst by over 10⁵ (in Ge). By the later, fuller set of those repeats, about one in nine distances between the minima, and one in seven Huang–Rhys factors, moved by 10% or more. Searching 26 crossings in all coordinates changed their barriers by about 20% of their mean, and lowered 5 by over 0.1 eV. In a small cell, VASP's HSE06 repeated 172 sums of the two relaxation energies to 0.3% of their mean in the wider gaps, and to 0.5% in the narrower. In one more it ended in another electronic state, and was 55% higher. A barrier that rests on an extended curve is rough. Searching 61 defects again, with three times the random moves, found a lower state at 7 of their 183 stable charges (4%).", "definitions": "Q is the mass-weighted distance along the straight line from the higher charge's minimum (x = 0) to the lower's (x = 1). A charge's relaxation energy is its energy at the other's structure above its own minimum. Its phonon energy is from the cell's curvature along Q about that minimum, and its Huang–Rhys factor counts the phonons in its relaxation. A barrier on the curves is the least classical energy at which the two states meet, with the carrier at its band's edge. Tunnelling or a crossing off the line can make a real activation energy far lower, and a repulsive centre's field adds to it. Marcus's is (released − λ)²/4λ, for the mean relaxation energy λ, where the two are within twofold. A capture is inverted if it releases more than the final charge's relaxation energy. Light's energies are vertical ones, between the level and that band's edge. They're given where they lie in the gap and both charges keep the carrier on the defect, and don't show that it glows. A width is at half height, for a Gaussian. It takes one vibration along the line for all those in the cell, and so is narrower than they would give wherever soft and stiff ones both take part. A cross-section is for direct capture by many phonons alone, into one final structure, and is the coefficient over √(3kT/m), with the density-of-states mass. It leaves out capture through excited or hydrogen-like states, other vibrations, Auger capture and light, so a real one can be far larger. The carrier is taken to be in its band, though many oxides trap holes by themselves. A host's atom between the sites, with an empty site beside it, has sometimes just swung aside by about 1 Å, with its bonds whole. A small v is a vacancy.", "notes_with_values_in_HSE06_unless_they_name_another_method": ["Some of these results are doubtful; see the notes after them."], "band_gap_eV": {"HSE06": 5.3, "DD-r²SCAN": 5.59, "HISS": 6.02, "r²SCAN": 4.36}, "level_above_valence_band_eV": {"HSE06": 4.04, "DD-r²SCAN": 4.12, "HISS": 4.53, "r²SCAN": 3.39}, "distance_between_the_minima_u½Å": {"HSE06": 0.99, "DD-r²SCAN": 1.0, "HISS": 1.03, "r²SCAN": 0.93}, "longest_move_of_an_atom_Å": {"HSE06": 0.12, "DD-r²SCAN": 0.12, "HISS": 0.13, "r²SCAN": 0.12}, "states": [{"charge": 1, "net_spin_μB": 0, "structure_in_HSE06": "One S lies on a 4-fold site of C, with 1 H at 1.28 Å and 4 C at 1.71 to 1.80 Å. One H lies between the sites, with 1 S at 1.28 Å and 9 C at 1.65 to 1.91 Å. Those two atoms are 1.28 Å apart.", "relaxation_energy_eV": {"HSE06": 0.53, "DD-r²SCAN": 0.55, "HISS": 0.6, "r²SCAN": 0.47}, "phonon_energy_meV": {"HSE06": 69, "DD-r²SCAN": 70, "HISS": 71, "r²SCAN": 69}, "Huang_Rhys_factor": {"HSE06": 7.7, "DD-r²SCAN": 7.9, "HISS": 8.5, "r²SCAN": 6.8}}, {"charge": 0, "net_spin_μB": 1, "structure_in_HSE06": "One S lies on a 4-fold site of C, with 1 H at 1.28 Å and 4 C at 1.71 to 1.79 Å. One H lies between the sites, with 1 S at 1.28 Å and 9 C at 1.64 to 1.92 Å. Those two atoms are 1.28 Å apart.", "relaxation_energy_eV": {"HSE06": 0.39, "DD-r²SCAN": 0.42, "HISS": 0.48, "r²SCAN": 0.33}, "phonon_energy_meV": {"HSE06": 63, "DD-r²SCAN": 64, "HISS": 66, "r²SCAN": 61}, "Huang_Rhys_factor": {"HSE06": 6.3, "DD-r²SCAN": 6.6, "HISS": 7.2, "r²SCAN": 5.4}}], "electron_capture": {"reaction": "S_C–H_i(+1) + e⁻ → S_C–H_i(0)", "centre": "attractive", "energy_released_eV": {"HSE06": 1.25, "DD-r²SCAN": 1.47, "HISS": 1.49, "r²SCAN": 0.97}, "barrier_rests_on_an_extended_curve_in": "HSE06, DD-r²SCAN, HISS and r²SCAN", "Marcus's_barrier_eV": {"HSE06": 0.34, "DD-r²SCAN": 0.5, "HISS": 0.42, "r²SCAN": 0.2}, "emitted_light_eV": {"HSE06": 0.86, "DD-r²SCAN": 1.05, "HISS": 1.01, "r²SCAN": 0.64}, "its_width_at_0_K_eV": {"DD-r²SCAN": 0.31, "HISS": 0.34}, "absorbed_light_that_frees_the_carrier_eV": {"HSE06": 1.78, "DD-r²SCAN": 2.01, "HISS": 2.09, "r²SCAN": 1.44}, "doubts_on_the_cross_section": "In HSE06 the capture releases over three times its relaxation energy, where one vibration gives far too little, and other routes usually take over. An attractive centre often captures much faster through its hydrogen-like states.", "direct_multiphonon_cross_section_at_300_K_cm²": {"HSE06": 4.2e-17, "DD-r²SCAN": 1.3e-19, "HISS": 1.1e-18, "r²SCAN": 6.1e-16}, "its_range_among_the_hybrids_in_decades": 2.5, "in_HSE06": {"coupling_eV_per_u½Å": 0.06, "coupling_taken_at": "S_C–H_i(0)", "Sommerfeld_factor_at_300_K": 17.0, "coefficient_at_300_K_cm³_per_s": 7.1e-10, "cross_section_cm²": {"150 K": 4.9e-17, "450 K": 6.6e-17}, "its_activation_energy_near_300_K_eV": 0.02}}, "hole_capture": {"reaction": "S_C–H_i(0) + h⁺ → S_C–H_i(+1)", "centre": "neutral", "energy_released_eV": {"HSE06": 4.04, "DD-r²SCAN": 4.12, "HISS": 4.53, "r²SCAN": 3.39}, "barrier_on_the_curves_eV": {"HSE06": "over 2.5", "DD-r²SCAN": "over 2.5", "HISS": "over 2.5", "r²SCAN": "over 2.5"}, "Marcus's_barrier_eV": {"HSE06": "over 2.5", "DD-r²SCAN": "over 2.5", "HISS": "over 2.5", "r²SCAN": "over 2.5"}, "emitted_light_eV": {"HSE06": 3.51, "DD-r²SCAN": 3.57, "HISS": 3.93, "r²SCAN": 2.92}, "its_width_at_0_K_eV": {"HSE06": 0.45, "DD-r²SCAN": 0.46, "HISS": 0.48, "r²SCAN": 0.43}, "absorbed_light_that_frees_the_carrier_eV": {"HSE06": 4.44, "DD-r²SCAN": 4.54, "HISS": 5.01, "r²SCAN": 3.72}, "doubts_on_the_cross_section": "In HSE06 the capture releases over three times its relaxation energy, where one vibration gives far too little, and other routes usually take over.", "direct_multiphonon_cross_section_at_300_K_cm²": {"HSE06": "under 1e-24", "DD-r²SCAN": "under 1e-24", "HISS": "under 1e-24", "r²SCAN": "under 1e-24"}, "in_HSE06": {"coupling_eV_per_u½Å": 0.1, "coupling_taken_at": "S_C–H_i(0)", "Sommerfeld_factor_at_300_K": 1.0}}, "agreement_between_methods": {"the_level_lies": {"in the gap's upper half": "HSE06, DD-r²SCAN, HISS and r²SCAN"}, "the_lower_barrier_on_the_curves_is": {"the electron's": "HSE06, DD-r²SCAN, HISS and r²SCAN"}, "the_electron's_capture_is": {"inverted": "HSE06, DD-r²SCAN, HISS and r²SCAN"}, "the_hole's_capture_is": {"inverted": "HSE06, DD-r²SCAN, HISS and r²SCAN"}, "range_of_λ_among_the_hybrids_as_percent_of_its_mean": 16}, "atoms_in_HSE06": {"orbital_that_takes_the_carrier": "By Löwdin's projections at x = 0.5 and one k-point, which can make like atoms differ, it has 28% on S1 (mostly p), 16% on C6 (mostly p), 8% on C5 (mostly p) and 8% on C4 (mostly p), and 5% on the half of the atoms that is furthest from the defect.", "bonds_and_near_distances_that_change_most_Å_from_+1_to_0": ["S1–C6 1.709 → 1.785", "C12–C5 1.507 → 1.466", "C11–C4 1.507 → 1.466", "C9–C3 1.580 → 1.602", "C2–C9 1.580 → 1.602", "C1–C6 1.555 → 1.538"], "columns": "atom | place at x = 0, in Å from the defect's middle | move to x = 1, in Å | moments at x = 0 and 1, in μB", "nearest_atoms": ["S1 | -0.37 0.37 -0.37 | 0.09 0.06 -0.06 | 0.00 0.32", "H1 | 0.37 -0.37 0.37 | 0.05 0.04 -0.04 | 0.00 0.01", "C1 | -0.51 -1.36 1.36 | 0.01 0.02 -0.02 | 0.00 0.01", "C2 | 1.36 -1.36 -0.51 | -0.01 -0.02 -0.02 | 0.00 0.01", "C3 | 1.36 0.51 1.36 | -0.01 0.02 0.02 | 0.00 0.01", "C4 | 0.52 -0.52 -1.52 | -0.03 -0.07 -0.03 | 0.00 0.09", "C5 | 0.52 1.52 0.52 | -0.03 0.03 0.07 | 0.00 0.09", "C6 | -1.52 -0.52 0.52 | 0.04 0.02 -0.02 | 0.00 0.07", "C7 | -1.41 1.41 -1.41 | 0.00 0.01 -0.01 | 0.00 0.03", "C8 | 0.41 -2.23 0.41 | 0.00 0.00 -0.01 | 0.00 0.00", "C9 | 2.23 -0.41 0.41 | -0.01 0.00 0.00 | 0.00 0.01", "C10 | 0.41 -0.41 2.23 | 0.00 0.01 0.00 | 0.00 0.00", "C11 | -0.47 -1.35 -2.30 | 0.00 -0.04 -0.03 | 0.00 0.02", "C12 | -0.47 2.30 1.35 | 0.00 0.03 0.04 | 0.00 0.02"]}, "curves_in_HSE06": {"columns": "x | Q in u½Å | the cell's energy in eV above its own minimum, of S_C–H_i(+1) | of S_C–H_i(0). Brackets mark a point that the curve leaves out, as one charge's electrons are changing their state there or before it, and a dash one that wasn't obtained.", "points": ["-2.10 | -2.09 | 2.600 | –", "-1.55 | -1.54 | 1.403 | –", "-1.03 | -1.02 | 0.606 | –", "-0.51 | -0.50 | 0.145 | (0.258)", "0.00 | 0.00 | 0.000 | (0.393)", "0.25 | 0.25 | 0.034 | 0.234", "0.50 | 0.50 | 0.136 | 0.109", "0.75 | 0.74 | 0.301 | 0.028", "1.00 | 0.99 | 0.528 | 0.000", "1.56 | 1.55 | 1.248 | 0.153", "2.11 | 2.09 | 2.185 | 0.610", "2.66 | 2.64 | 3.362 | 1.404", "3.24 | 3.21 | 4.841 | 2.601"]}, "host_crystal": {"primitive_cell_Å": ["0.0000 1.7799 -1.7799", "-1.7799 -1.7799 0.0000", "0.0000 1.7799 1.7799"], "supercell_matrix": [[-3, 0, 3], [-3, 0, -3], [-3, -6, -3]], "nearest_image_Å": 10.7, "means_over_directions_in_r²SCAN": {"optical_permittivity": 5.78, "static_permittivity": 5.78}, "masses_of_one_band_and_valley_in_HSE06": {"electron": {"density_of_states": 0.48, "harmonic_mean": 0.37}, "hole": {"density_of_states": 0.61, "harmonic_mean": 0.33}}}, "notes_on_the_results": {"notes_with_values_in_HSE06_unless_they_name_another_method": ["In HSE06 and r²SCAN the carrier changes its orbital on the defect between the minima. The curves keep to one orbital, so barriers beyond that change are less sure."]}, "run_times": ["HSE06 relaxation and search for lower electronic states in our DFT code, 3 runs (217 atoms): 26 to 36 s each on one H100.", "HSE06 in our DFT code: both charges' relaxations, the points of both curves, and the searches for lower electronic states (217 atoms): 259 s on one H100.", "HSE06 relaxation of the perfect supercell, and band edges in the primitive cell, in our DFT code (216 atoms): 11 s on one H200.", "HSE06 electron–phonon couplings with the band edges in our DFT code (217 atoms): 138 s on one H100.", "DD-r²SCAN in our DFT code: both charges' relaxations, the points of both curves, and the searches for lower electronic states (217 atoms): 306 s on one H100.", "DD-r²SCAN relaxation of the perfect supercell, and band edges in the primitive cell, in our DFT code (216 atoms): 16 s on one H200.", "HISS in our DFT code: both charges' relaxations, the points of both curves, and the searches for lower electronic states (217 atoms): 277 s on one H100.", "HISS relaxation of the perfect supercell, and band edges in the primitive cell, in our DFT code (216 atoms): 32 s on one H200.", "r²SCAN in our DFT code: both charges' relaxations, the points of both curves, and the searches for lower electronic states (217 atoms): 1,332 s on 32 vCPUs (AMD EPYC 9755).", "r²SCAN relaxation of the perfect supercell, and band edges in the primitive cell, in our DFT code (216 atoms): 22 s on 32 vCPUs (AMD EPYC)."]}